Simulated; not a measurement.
{"formula": "SrGaSn", "space_group": "P3m1", "property": "optical response and colour of a metal", "method": {"name": "r²SCAN", "program": "dft", "known_error": "In our tests on 21 metals, its reflectance near 633 nm missed the measured one by 4 percentage points in the median, but by 19 to 28 in copper, TiN and AuAl₂, and in an earlier test by 38 in VN."}, "notes": ["The spectrum is that of independent particles, without local fields or spin–orbit coupling. The free electrons' damping isn't calculated, but taken as 0.1 eV. The transitions between bands are smeared by 0.1 eV, and their lifetimes, which would smooth peaks and dips, are left out.", "A reflectance is a flat surface's at normal incidence, and the colour is that of its mirror reflection in daylight. They and ε are means over polarisations. The film is free-standing and has that mean ε, and the sunlight is AM1.5G. The sphere is far smaller than the wavelength, and a value for a range is a mean over photon energy. The dip is the lowest clear local minimum from 390 to 750 nm, and its place is only rough.", "The lowest plasmon is taken as the first energy at which ε₁ rises through zero with an ε₂ under 2, or under 5 if that zero is sharp. The strongest peak of energy loss can lie far higher. Over 8 eV ε₁ often grazes zero, so the plasmon can be many eV wide, and another zero could have counted. Its energy hasn't been tested against measurement."], "structure": {"cell": {"a": 4.508, "c": 4.915}, "sites": [["Sr", "1a", 0, 0, 0], ["Ga", "1b", "1/3", "2/3", 0.4075], ["Sn", "1c", "2/3", "1/3", 0.5438]], "relaxed_in": "r²SCAN", "starting_structure": "a calculated one from the Alexandria database"}, "values": {"unscreened_plasma_energy_of_free_electrons_eV": 3.64, "least_unscreened_plasma_energy_over_polarisations_eV": 3.56, "polarisation_of_plasmon_and_onset": "none, as they are those of the mean ε", "lowest_plasmon_eV": 11.86, "interband_onset_eV": 0.62, "reflectance_percent": {"450 nm": 42, "550 nm": 46, "633 nm": 51, "650 nm": 51}, "permittivity_at_633_nm": {"ε1": 5.0, "ε2": 21}, "dip_in_reflectance": {"wavelength_nm": 500, "reflectance_percent": 36}, "interband_ε2": {"0.5 eV": 0.18, "0.75 eV": 3.6, "1 eV": 8.3, "1.25 eV": 7.9, "1.5 eV": 11, "2 eV": 20, "3 eV": 15, "5 eV": 6.1}, "colour_CIELAB": {"L*": 73, "a*": 7, "b*": 5, "C*": 8}, "sunlight_absorbed_by_an_opaque_piece_percent": 55, "daylight_through_a_10_nm_film_percent": 29, "width_of_hyperbolic_range_eV": 0.11, "absorption_of_a_small_sphere_in_water_um2_per_um3": {"400 to 700 nm": 13, "700 to 1350 nm": 5.7}, "mean_interband_ε2_from_800_to_2500_nm": 6.5}, "ground_state": {"method": "r²SCAN", "program": "dft", "energy_above_hull_meV_per_atom": 32, "magnetic_order": "none"}, "notes_on_the_results": {"notes": ["The free electrons' plasma energy is 3.64 eV (3.6 across c and 3.8 along c). The mean ε₁ first rises through zero at 0.75 eV, but with an ε₂ of 6.6 that is too damped to count as a plasmon. The lowest zero that is sharp, or has little loss, is the plasmon at 11.86 eV. By axis, the lowest plasmons are: 0.69 eV across c and none under 8 eV (a zero at 1.14 eV is too damped) along c.", "Up to 8 eV, the mean ε₂ of the transitions between bands has local peaks of 23 at 1.8 eV and 16 at 3.4 eV. It first reaches 1 at 0.62 eV. A clear window, in which it stays under 1 just above the plasmon, is looked for only where the plasmon lies under 5 eV.", "At 633 nm, depending on the polarisation, it reflects 53% across c and 45% along c, a contrast of 8 points.", "Between 0.5 and 5 eV, a small sphere of it in water absorbs with its most prominent peak at 0.66 eV, where its cross-section for each volume is 10 μm² per μm³ and ε is −3.2 + 5.1i for the polarisation that absorbs most. By 5 eV that cross-section has risen further, to 82. The sphere's plasmon needs ε₁ near −3.5 and a small ε₂.", "From 0.76 eV to 0.87 eV the crystal is hyperbolic: ε₁ is negative for one polarisation and positive for another, and in both larger in size than ε₂. The loss matters least at 0.80 eV, where ε is 9.1 + 7.8i across c and −9.4 + 7.9i along c. Its lower end is set by the positive ε₁, and just beyond it ε is 5.7 + 5.9i across c. Its upper end is set by the positive ε₁, and just beyond it ε is 11 + 11i across c.", "The remaining notes are on the crystal's structure and ground state.", "The crystal lies 32 meV per atom above another structure of this formula, a measured one (COD 1539879) in space group P6_3/mmc."]}, "run_times": {"this_property": ["r²SCAN single point with independent-particle optics (3 atoms, 900 k-points, 49 bands, k·p interpolation between the k-points): 25 s on 4 vCPUs (AMD EPYC)."]}}